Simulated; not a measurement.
{"formula": "V5Ni7", "space_group": "C2/m", "property": "plasma frequency and Fermi velocity", "method": {"name": "r²SCAN", "program": "The DFT code and BoltzTraP2 26.3.1", "known_error": "In our tests on 28 metals, its plasma frequencies missed the measured ones by 13% in the median and were mostly too high, most of all in the magnets Fe and FeSn, at 1.7 and 2.6 times the measured."}, "notes": ["BoltzTraP2 interpolated the bands from 2978 irreducible k-points. The sums over the Fermi surface are at 300 K, without spin–orbit coupling, averaged over magnetic domains. The plasma frequency is Drude's, unscreened. All electrons are taken to have one mean free path λ, which isn't calculated. Correlations that make electrons heavier are left out.", "These are the figures of the magnetic order that is given, and can change much with that order.", "The remaining notes are on the crystal's structure and ground state.", "r²SCAN can give a metal moments that are too large, or that the real one lacks, and can choose the wrong order."], "values": {"plasma_frequency_eV": 2.27, "rms_fermi_velocity_1e5_m_per_s": 1.7, "resistivity_times_mean_free_path_1e-16_ohm_m2": 17.7, "lowest_plasma_frequency_eV": 1.84, "highest_plasma_frequency_eV": 2.58, "resistivity_times_mean_free_path_along_best_axis_1e-16_ohm_m2": 13.5, "resistivity_times_mean_free_path_along_worst_axis_1e-16_ohm_m2": 25.8}, "structure": {"cell": {"a": 8.117, "b": 3.486, "c": 10.269, "beta": 109.42}, "sites": [["V", "2a", 0, 0, 0], ["V", "4i", 0.0114, 0, 0.7514], ["V", "4i", 0.3318, 0, 0.5786], ["Ni", "2c", 0, 0, 0.5], ["Ni", "4i", 0.3299, 0, 0.332], ["Ni", "4i", 0.331, 0, 0.085], ["Ni", "4i", 0.3382, 0, 0.8332]], "relaxed_in": "r²SCAN", "starting_structure": "a calculated one from the Alexandria database"}, "ground_state": {"method": "r²SCAN", "program": "dft", "energy_above_hull_meV_per_atom": 36, "magnetic_order": "antiferromagnetic"}, "notes_on_the_results": {"notes": ["The plasma frequency is 2.58 eV along b, 2.32 at 16° from [10−1] and 1.84 at 2° from [101], with a root mean square of 2.27. On their own k-mesh, these sums have 0.78 states per eV and atom at the Fermi level.", "The resistivity times λ is 13.5 × 10⁻¹⁶ Ω m² along b, 17.4 at 15° from [10−1] and 25.8 along [101], with a harmonic mean of 17.7."]}, "run_times": {"this_property": ["r²SCAN single point with band energies, 29 runs (24 atoms, 400 k-points, spin-polarised): from 1.9 min (bands at 193 k-points) to 4.3 min (bands at 213 k-points) on 16 vCPUs, summing to 89 min.", "BoltzTraP2, band interpolation and Boltzmann transport, 4 runs (24 atoms, 30 bands): from 5 s (146 irreducible k-points) to 64 s (2,978 irreducible k-points) on 4 vCPUs (AMD EPYC), summing to 88 s.", "Together these used 24 vCPU-hours."]}}